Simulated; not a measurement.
{"formula": "Ti3Ni4Bi4", "space_group": "I-42m", "property": "electronic permittivity and Born charges", "method": {"name": "HSE06 perturbation theory, with the ions held, on the structure from r²SCAN", "program": "dft", "known_error": "In our tests of HSE06 on 19 crystals without moments, the electronic permittivity was typically 2% from the measured one, and at worst 35% too low."}, "notes": ["The indices and the reflectance, at normal incidence, hold well below the gap and above the vibrations, and the polarisability is by Clausius and Mossotti's relation. A single permittivity is a mean over directions, and the single index and the reflectance follow from the mean electronic permittivity. The principal indices are listed lowest first, and the birefringence is their spread.", "Tensors have x along a and y in the plane of a and b, and a Born tensor is that of the atom at its site's listed position, with a row for each direction of the field. An element's sites are numbered in the structure's order.", "The structure's stability wasn't tested in HSE06.", "The values leave out spin–orbit coupling.", "The remaining notes are on the crystal's structure and ground state.", "Without spin–orbit coupling, the gap in r²SCAN of a compound of Pb, Bi or Po can be far wider than the real one, as it is in PbTe and Bi₂Te₃."], "caution": "Some of these results are doubtful; see the notes after them.", "structure": {"cell": {"a": 6.024, "c": 11.875}, "sites": [["Ti", "2a", 0, 0, 0], ["Ti", "4d", 0, 0.5, 0.25], ["Ni", "8i", 0.2308, 0.2308, 0.1303], ["Bi", "4c", 0, 0.5, 0], ["Bi", "4e", 0, 0, 0.2702]], "relaxed_in": "r²SCAN", "starting_structure": "a calculated one from the Open Quantum Materials Database"}, "values": {"electronic_permittivity": 22.1, "refractive_index": 4.7, "principal_refractive_indices": [4.66, 4.722, 4.722], "birefringence": 0.062, "reflectance_below_the_gap": 0.421, "electronic_polarisability_Å3_per_formula_unit": 45.0, "electronic_permittivity_tensor": [[22.3, 0, 0], [0, 22.3, 0], [0, 0, 21.7]], "born_charges_e": [{"site": "Ti1", "mean": 2.92, "tensor": [[3.17, 0, 0], [0, 3.17, 0], [0, 0, 2.41]]}, {"site": "Ti2", "mean": 2.65, "tensor": [[2.6, 0.47, 0], [-0.47, 2.6, 0], [0, 0, 2.76]]}, {"site": "Ni", "mean": -3.4, "tensor": [[-3.41, 0.44, -0.12], [0.44, -3.41, -0.12], [-0.58, -0.58, -3.39]]}, {"site": "Bi1", "mean": 1.25, "tensor": [[1.74, 0, 0], [0, 0.97, 0], [0, 0, 1.05]]}, {"site": "Bi2", "mean": 1.44, "tensor": [[1.28, -0.01, 0], [-0.01, 1.28, 0], [0, 0, 1.76]]}]}, "ground_state": {"method": "r²SCAN", "program": "dft", "energy_above_hull_meV_per_atom": 0, "magnetic_order": "none"}, "notes_on_the_results": {"notes": ["Where the gap without exact exchange is narrow or closed, as it is here, HSE06's electronic permittivity can be far off. In our test on PbS, as HSE06 relaxed it, it was 24% too low."]}, "run_times": {"this_property": ["HSE06 single point (11 atoms, 36 k-points): 26 s on 16 vCPUs (Intel Xeon).", "HSE06 DFPT permittivity and Born charges with their ground state (11 atoms, 36 k-points, further k-points of its own for the field's response): 7.6 min on 16 vCPUs (Intel Xeon).", "Together these used 2.1 vCPU-hours."]}}